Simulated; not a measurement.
{"formula": "C18H12N2O2", "space_group": "P-1", "property": "Bader charges", "method": {"name": "r²SCAN+rVV10, with Bader's analysis of the density", "program": "our DFT code", "known_error": "In our tests on over 100 crystals, our DFT code's and VASP's mean charges of an element differed by 0.01 e in the median, and by about 0.3 e at most, in perchlorates, where our DFT code's match a calculation with all the electrons."}, "notes": ["Sites are numbered by element in the order of the structure's list, and are given only where an element's atoms differ by 0.05 e or more.", "A Bader charge is not an oxidation state: in a salt it's usually smaller, and in an alloy it also counts how the atoms share the space.", "Our own script averages the atoms' charges, and gives any maximum of the density on a bond between two like atoms of a non-metal or metalloid to those atoms."], "caution": "The crystal's structure or ground state is in some doubt; see the notes after the results.", "values": {"mean_charges_e": {"C": 0.19, "H": 0.14, "O": -1.25, "N": -1.31}, "charges_of_unlike_sites_e": {"C1": 0.46, "C2": -0.02, "C3": -0.02, "C4": 0.02, "C5": -0.03, "C6": 1.41, "C7": -0.04, "C8": -0.04, "C9": -0.02, "H1": 0.04, "H2": 0.09, "H3": 0.53, "H4": 0.12, "H5": 0.04, "H6": 0.04}, "mean_basin_volumes_Å3": {"C": 10.0, "H": 5.9, "O": 16.6, "N": 12.9}}, "structure": {"cell": {"a": 3.71, "b": 6.35, "c": 13.458, "alpha": 87.02, "beta": 86.87, "gamma": 87.42}, "sites": [["C", "2i", 0.0104, 0.1613, 0.3902], ["C", "2i", 0.0371, 0.4077, 0.2409], ["C", "2i", 0.0815, 0.9833, 0.4517], ["C", "2i", 0.1121, 0.2079, 0.2866], ["C", "2i", 0.1388, 0.4478, 0.1414], ["C", "2i", 0.2606, 0.7773, 0.455], ["C", "2i", 0.2907, 0.0504, 0.2304], ["C", "2i", 0.3142, 0.2909, 0.0861], ["C", "2i", 0.3895, 0.0925, 0.131], ["H", "2i", 0.0813, 0.6031, 0.1069], ["H", "2i", 0.0984, 0.468, 0.7173], ["H", "2i", 0.3093, 0.5565, 0.5775], ["H", "2i", 0.3535, 0.8969, 0.2661], ["H", "2i", 0.3958, 0.3245, 0.0085], ["H", "2i", 0.4674, 0.0287, 0.9114], ["O", "2i", 0.4426, 0.6776, 0.3919], ["N", "2i", 0.1884, 0.6974, 0.5526]], "relaxed_in": "r²SCAN+rVV10", "starting_structure": "a measured one from the Crystallography Open Database"}, "ground_state": {"method": "r²SCAN+rVV10", "program": "our DFT code", "energy_above_hull_meV_per_atom": 193, "magnetic_order": "none"}, "notes_on_the_results": {"notes": ["The remaining notes are on the crystal's structure and ground state.", "Its volume ends 6% smaller than in the measured structure from which it began. The calculation leaves out thermal and zero-point expansion.", "In our tests on crystals of molecules, so narrow a gap in r²SCAN+rVV10 was typically 25 to 40% narrower than HSE06's, which may itself be too narrow."]}, "run_times": {"this_property": ["Our DFT code, r²SCAN+rVV10 single point with Bader charges (34 atoms, 120 k-points): 31 s on 16 vCPUs (Intel Xeon)."]}}